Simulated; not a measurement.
{"formula": "Co5Ga2As", "space_group": "Pbam", "property": "relaxed structure and formation energy", "method": {"name": "r²SCAN", "program": "dft", "known_error": "On magnetic metals in our tests, it missed measured formation enthalpies by 0.08 eV per atom and volumes by 2% on average. Its competing phases and elements may have used any of our builds. Put on one zero, their energies agreed within 0.13 meV per atom in nine of ten, but about one magnetic run in fifty ended in another state."}, "notes": ["A learned potential took the relaxation's first steps, and DFT finished it. No distortion of lower symmetry was looked for, except any that an order of spins or orbitals brings, so the crystal may be unstable against one.", "The hull is built from a list of measured and predicted phases of these elements, in the same method. Most of those were relaxed by a learned potential and then loosely by DFT, which in a few left the potential's cell as it was.", "In our tests the cohesive energies of 22 transition metals missed by 0.4 eV per atom on average, and a compound carries its elements' errors in proportion.", "The states at the Fermi level are averaged over about 0.1 eV.", "A label such as Co1 counts that element's sites, in the structure's order.", "Our list of phases has no other structure of this formula, so none was compared.", "r²SCAN puts the magnetic metals Cr, Fe and Co too low in energy beside many of their compounds, so one that has been made can seem unstable, most of all where that element is among its competing phases. In our tests, the formation energies of CoSb, Co₂P, Zr₂Co, HfCo₂, FeGe, FeSi and Cr₃Si lay about 0.1 to 0.2 eV per atom above measured ones, but those of Pt's alloys with Cr or Fe (CrPt₃, FePt, FePt₃ and Fe₃Pt) lay about as far below.", "r²SCAN can give a metal moments that are too large, or that the real one lacks, and can choose the wrong order."], "structure": {"cell": {"a": 4.993, "b": 9.658, "c": 3.853}, "sites": [["Co", "2a", 0, 0, 0], ["Co", "4g", 0.1073, 0.2587, 0], ["Co", "4h", 0.1664, 0.6005, 0.5], ["Ga", "4h", 0.1371, 0.8508, 0.5], ["As", "2c", 0, 0.5, 0]], "relaxed_in": "r²SCAN", "before_relaxation": {"source": "a calculated one, made by putting other elements into a structure from the Materials Project or the Crystallography Open Database and relaxing it with the learned potential PET-OMat", "space_group": "Pbam", "cell": {"a": 5.053, "b": 9.699, "c": 3.842}, "sites": [["Co", "2a", 0, 0, 0], ["Co", "4g", 0.1163, 0.2639, 0], ["Co", "4h", 0.1662, 0.6042, 0.5], ["Ga", "4h", 0.1324, 0.8524, 0.5], ["As", "2c", 0, 0.5, 0]]}}, "values": {"formation_energy_eV_per_atom": -0.056, "energy_above_hull_meV_per_atom": 104, "cohesive_energy_eV_per_atom": 4.08, "band_gap_eV": 0.0, "states_at_fermi_level_per_eV_per_atom": 0.43, "unenhanced_sommerfeld_coefficient_mJ_per_K2_per_mol_of_atoms": 1.02, "density_g_per_cm3": 9.1, "volume_Å3_per_atom": 11.61, "magnetic_order": "antiferromagnetic", "kind_of_order_is_decided_in_this_method": true, "net_moment_μB_per_formula_unit": 0.0, "dimensions_of_bonding": 3, "is_polar": false, "nearest_neighbours_Å": {"Co–As": 2.31, "Co–Ga": 2.4}, "neighbours": {"Co1": "2 As at 2.50 Å, 4 Ga at 2.50 Å and 6 Co (2 at 2.56 and 4 at 2.73 Å)", "Co2": "1 As at 2.39 Å, 4 Ga (2 at 2.48 and 2 at 2.51 Å) and 7 Co at 2.50 to 2.73 Å [1 more As at 3.18 Å]", "Co3": "2 As at 2.31 Å, 4 Ga at 2.40 to 2.68 Å and 7 Co (1 at 2.55, 2 at 2.71 and 4 at 2.73 Å)", "Ga": "10 Co at 2.40 to 2.68 Å", "As": "8 Co (4 at 2.31, 2 at 2.39 and 2 at 2.50 Å) [AsCo₈ cube]"}, "shortest_distances_of_other_pairs_Å": {"Ga–Ga": 3.17}, "lowest_mixture_of_other_formulas": [{"formula": "Co", "share_of_atoms": 0.5}, {"formula": "GaAs", "space_group": "F-43m", "share_of_atoms": 0.25, "formation_energy_eV_per_atom": -0.454, "structure_is_from": "the Materials Project"}, {"formula": "CoGa", "space_group": "Pm-3m", "share_of_atoms": 0.25, "formation_energy_eV_per_atom": -0.189, "structure_is_from": "the Materials Project"}], "energy_above_that_mixture_meV_per_atom": 104}, "notes_on_the_results": {"notes": ["The formation energy is relative to ferromagnetic fcc Co (lower in r²SCAN than its usual form), α-Ga and black As (not its usual form).", "The relaxed crystal is itself among the listed phases, one built by analogy with a form of Rh₅Ga₂As."]}, "run_times": {"relaxation_and_ground_state": ["The learned potential PET-OMat, first guess at the structure, which DFT may not use (16 atoms): 13 s on 4 vCPUs (AMD EPYC).", "r²SCAN single point, 2 runs (16 atoms, spin-polarised): 56 s (240 k-points, light settings) and 2.3 min (48 k-points) on 16 vCPUs.", "r²SCAN relaxation (16 atoms, 210 k-points, spin-polarised, 6 steps): 38 s on 16 vCPUs (Intel Xeon).", "r²SCAN single point (16 atoms, 240 k-points, light settings): 37 s on 4 vCPUs (Intel Xeon).", "r²SCAN single point, 27 runs (spin-polarised): from 11 s (16 atoms, 240 k-points, light settings) to 73 s (32 atoms, 240 k-points) on 16 vCPUs (AMD EPYC), summing to 14 min.", "r²SCAN single point (16 atoms, 480 k-points, spin-polarised): 67 s on 4 vCPUs (Intel Xeon 6975P-C).", "r²SCAN relaxation, 2 runs (32 atoms, 108 k-points, spin-polarised, 6 steps): 73 s each on 16 vCPUs (AMD EPYC).", "r²SCAN single point with band energies (32 atoms, 240 k-points, bands at 135 k-points, spin-polarised): 3.6 min on 16 vCPUs (AMD EPYC).", "Together these used 6.4 vCPU-hours."]}}